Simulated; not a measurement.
{"formula": "Cu3O4", "space_group": "Ibam", "property": "magnetic ground state among collinear orders", "method": {"name": "r²SCAN", "program": "dft", "known_error": "On oxides and halides that come out as metals without a U in our tests, it told rightly whether a magnet has a net moment or is an antiferromagnet in 25 of 44, and gave moments to 32 of 38 that have no magnetic order."}, "notes": ["The moments are spins alone, and a site's is that within a sphere whose radius is about 0.4 of its atom's shortest bond.", "A label such as Cu1 counts that element's sites, in the structure's order.", "Without a U, r²SCAN can turn an insulating oxide or halide with moments into a metal.", "r²SCAN can give a metal moments that are too large, or that the real one lacks, and can choose the wrong order."], "caution": "Some of these results are doubtful; see the notes after them.", "values": {"magnetic_order": "antiferromagnetic", "kind_of_order_is_decided_in_this_method": true, "net_moment_μB_per_formula_unit": 0.0, "site_moments_μB": {"Cu1": [0.93, -0.93], "O1": [0.3, -0.3], "O2": [0.18, -0.18]}, "list_of_orders": [{"order": "the ground state's order (spins opposed in none of the Cu1–Cu1 pairs at 2.98 Å, all at 5.02 Å and none at 6.76 Å)", "energy_meV_per_magnetic_atom": -23}, {"order": "spins opposed in half of the Cu1–Cu1 pairs at 2.98 Å, half at 5.02 Å and none at 6.76 Å", "energy_meV_per_magnetic_atom": -10.1}, {"order": "parallel spins", "energy_meV_per_magnetic_atom": 0}, {"order": "spins opposed in half of the Cu1–Cu1 pairs at 2.98 Å, half at 5.02 Å and all at 6.76 Å", "energy_meV_per_magnetic_atom": 4.1}, {"order": "spins opposed in all of the Cu1–Cu1 pairs at 2.98 Å, none at 5.02 Å and none at 6.76 Å", "energy_meV_per_magnetic_atom": 17.9}]}, "structure": {"cell": {"a": 7.431, "b": 6.757, "c": 5.966}, "sites": [["Cu", "4c", 0, 0, 0], ["Cu", "8e", 0.25, 0.25, 0.25], ["O", "8g", 0, 0.1939, 0.25], ["O", "8j", 0.2444, 0.4167, 0]], "relaxed_in": "r²SCAN", "starting_structure": "a calculated one from the Alexandria database"}, "ground_state": {"method": "r²SCAN", "program": "dft", "energy_above_hull_meV_per_atom": 79}, "notes_on_the_results": {"notes": ["By their coarse meshes of k-points, the list's energies can be several meV off.", "The crystal lies 79 meV per atom above another structure of this formula, one built by analogy with a form of Ag₃O₄, in space group P2_1/c.", "Spins are parallel out to 2.98 Å, and opposed in all of the Cu1–Cu1 pairs at 5.02 Å and in all at 5.84 Å. The spins form alternating (100) layers, 3.7 Å apart.", "This is the lowest state found from 17 collinear starts. The list's distances and energies, per magnetic atom, are from rougher runs with fewer k-points, on the structure relaxed from parallel spins. With the full k-points, and relaxed only where that promised a gain, this state lies 23 meV per magnetic atom below parallel spins. The list leaves out further states, from +43 up. The atoms that count as magnetic here are 1/3 of the Cu."]}}